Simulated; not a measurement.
{"formula": "MnGa2TeSe3", "space_group": "P1", "property": "infrared spectrum", "method": {"name": "r²SCAN+rVV10, from the harmonic vibrations at Γ and the Born charges, with those charges from Berry phases, and with the electronic permittivity in PBEsol+U (U = 3.9 eV on Mn)", "program": "dft", "known_error": "In our tests of r²SCAN on 200 measured infrared and Raman lines of 41 crystals, half of the frequencies were within 1.6% and nine in ten within 7%, soft ones worst, but no intensity was compared with a measurement; none of those tests was on a magnet."}, "notes": ["By symmetry, the optical modes are 18A, seen in both Raman and infrared spectra.", "Only a few kinds of bond are examined in naming a mode's motion, so it may also stretch others.", "The lines are at their harmonic, transverse frequencies. Stability away from Γ wasn't calculated. Intensities are areas, averaged over directions and for a mole of the formula as it's written. A relative one has the largest as 100. Only the main shares of the kinetic energy are given.", "The values leave out spin–orbit coupling.", "The remaining notes are on the crystal's structure and ground state.", "Without a U, the gap in r²SCAN+rVV10 of a compound with moments on an open d shell can be several times too narrow.", "r²SCAN+rVV10 can choose the wrong magnetic order, or give one to a crystal that really has none."], "caution": "Some of these results are doubtful; see the notes after them.", "values": {"infrared_active_lines": 18, "strongest_line_cm-1": 231, "its_intensity_km_per_mol": 238, "total_intensity_km_per_mol": 1296, "highest_polar_longitudinal_frequency_cm-1": 264, "lines": [{"frequency_cm-1": 66, "symmetry": "A", "relative_intensity": 0, "raman_active": true, "kinetic_energy": "Se 37%, Te 32%, Mn 18%"}, {"frequency_cm-1": 73, "symmetry": "A", "relative_intensity": 2, "raman_active": true, "kinetic_energy": "Se 54%, Te 17%, Mn 16%"}, {"frequency_cm-1": 86, "symmetry": "A", "relative_intensity": 2, "raman_active": true, "kinetic_energy": "Se 32%, Mn 29%, Ga 24%"}, {"frequency_cm-1": 92, "symmetry": "A", "relative_intensity": 2, "raman_active": true, "kinetic_energy": "Ga 38%, Te 30%, Se 28%"}, {"frequency_cm-1": 98, "symmetry": "A", "relative_intensity": 2, "raman_active": true, "kinetic_energy": "Se 49%, Ga 38%"}, {"frequency_cm-1": 112, "symmetry": "A", "relative_intensity": 12, "raman_active": true, "kinetic_energy": "Se 50%, Ga 31%, Te 17%"}, {"frequency_cm-1": 127, "symmetry": "A", "relative_intensity": 2, "raman_active": true, "kinetic_energy": "Se 84%"}, {"frequency_cm-1": 163, "symmetry": "A", "relative_intensity": 4, "raman_active": true, "kinetic_energy": "Se 57%, Te 31%"}, {"frequency_cm-1": 182, "symmetry": "A", "relative_intensity": 4, "raman_active": true, "kinetic_energy": "Se 50%, Te 35%"}, {"frequency_cm-1": 195, "symmetry": "A", "relative_intensity": 35, "raman_active": true, "kinetic_energy": "Mn 59%, Se 28%"}, {"frequency_cm-1": 208, "symmetry": "A", "relative_intensity": 68, "raman_active": true, "kinetic_energy": "Se 43%, Ga 38%", "motion": "stretches Ga–Se"}, {"frequency_cm-1": 215, "symmetry": "A", "relative_intensity": 27, "raman_active": true, "kinetic_energy": "Mn 47%, Se 29%, Ga 21%", "motion": "stretches Mn–Se"}, {"frequency_cm-1": 222, "symmetry": "A", "relative_intensity": 59, "raman_active": true, "kinetic_energy": "Ga 43%, Se 35%"}, {"frequency_cm-1": 225, "symmetry": "A", "relative_intensity": 56, "raman_active": true, "kinetic_energy": "Mn 49%, Se 32%, Ga 18%", "motion": "stretches Mn–Se"}, {"frequency_cm-1": 231, "symmetry": "A", "relative_intensity": 100, "raman_active": true, "kinetic_energy": "Se 52%, Ga 45%", "motion": "stretches Ga–Se"}, {"frequency_cm-1": 238, "symmetry": "A", "relative_intensity": 79, "raman_active": true, "kinetic_energy": "Ga 60%, Se 35%", "motion": "stretches Ga–Se"}, {"frequency_cm-1": 240, "symmetry": "A", "relative_intensity": 52, "raman_active": true, "kinetic_energy": "Ga 62%, Se 38%", "motion": "stretches Ga–Se"}, {"frequency_cm-1": 243, "symmetry": "A", "relative_intensity": 38, "raman_active": true, "kinetic_energy": "Ga 58%, Se 41%", "motion": "stretches Ga–Se"}]}, "structure": {"cell": {"a": 5.723, "b": 5.824, "c": 6.787, "alpha": 113.96, "beta": 114.34, "gamma": 90.85}, "sites": [["Mn", "1a", 0, 0, 0], ["Ga", "1a", 0.5281, 0.4875, 0.012], ["Ga", "1a", 0.7842, 0.2587, 0.5209], ["Te", "1a", 0.3974, 0.8602, 0.2925], ["Se", "1a", 0.156, 0.1219, 0.7491], ["Se", "1a", 0.626, 0.6048, 0.7459], ["Se", "1a", 0.9085, 0.3944, 0.2776]], "relaxed_in": "r²SCAN+rVV10", "starting_structure": "a calculated one from the Open Quantum Materials Database"}, "ground_state": {"method": "r²SCAN+rVV10", "program": "dft", "energy_above_hull_meV_per_atom": 15, "magnetic_order": "antiferromagnetic"}, "notes_on_the_results": {"notes": ["Those differ slightly, which adds to the error of any difference between the runs, and can by itself fail a check.", "HSE06 gave no electronic permittivity. The response to a field didn't converge with the k-points of our usual mesh, and no finer one was run. So PBEsol stood in for HSE06, with a U of 3.9 eV on Mn. In our tests PBEsol+U's value was 8 to 34% above HSE06's in seven magnets, and 81% in one with a narrow gap, so it doesn't compare well with another crystal's in HSE06.", "The Born charges, as means over directions and each element's atoms, are 1.91 for Mn, 2.63 for Ga, −1.39 for Te and −1.92 for Se. A line's dipole needn't follow from the mean Born charges, since their principal values run from −1.84 to −0.58 for Te and from −2.52 to −0.99 for Se."]}, "run_times": {"this_property": ["r²SCAN+rVV10 finite-difference Γ-point phonons with their ground state (14 atoms, 48 k-points, spin-polarised): 15 min on 16 vCPUs (AMD EPYC).", "r²SCAN+rVV10 single point with Berry-phase polarisation, 43 runs (14 atoms, 75 k-points, spin-polarised): 21 to 44 s each on 16 vCPUs, summing to 21 min.", "HSE06 single point (14 atoms, 12 k-points, spin-polarised): 47 s on 16 vCPUs (AMD EPYC).", "HSE06 DFPT permittivity and Born charges with their ground state (14 atoms, 12 k-points, spin-polarised): 17 min on 32 vCPUs (AMD EPYC).", "PBEsol+U single point (14 atoms, 32 k-points, spin-polarised): 34 s on 4 vCPUs (AMD EPYC).", "PBEsol+U single point (14 atoms, 126 k-points, spin-polarised): 16 s on 16 vCPUs (AMD EPYC).", "PBEsol+U single point with band energies, 4 runs (14 atoms, 126 k-points, spin-polarised): from 16 s (bands at 8 k-points) to 48 s (bands at 116 k-points) on 16 vCPUs (AMD EPYC), summing to 1.9 min.", "PBEsol+U DFPT permittivity and Born charges with their ground state (14 atoms, 12 k-points, spin-polarised): 91 s on 16 vCPUs (AMD EPYC).", "PBEsol+U DFPT permittivity and Born charges with their ground state (14 atoms, 48 k-points, 100-point k-mesh for the density and further k-points of its own for the field's response, spin-polarised): 3.8 min on 16 vCPUs (AMD EPYC).", "Together these used 21 vCPU-hours."]}}